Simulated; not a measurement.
{"formula": "Y2ZnSe4", "space_group": "Fd-3m", "property": "dielectric response", "method": {"name": "r²SCAN perturbation theory for the field, and r²SCAN+rVV10 finite displacements for the vibrations, at 0 K", "program": "dft", "known_error": "In our tests against measurements, in r²SCAN, electronic permittivities of main-group and closed-shell compounds were typically 4% too high (65 crystals), and static ones under 20 were 4% off (85, mostly measured at room temperature)."}, "notes": ["In our tests on crystals that have gaps under 1.5 eV and no Pb or Bi, the electronic permittivity was up to 40% off.", "The indices and the reflectance, at normal incidence, hold well below the gap and above the vibrations, and the polarisability is by Clausius and Mossotti's relation.", "Tensors have x along a and y in the plane of a and b, and a Born tensor is that of the atom at its site's listed position, with a row for each direction of the field.", "The listed frequencies are harmonic, at Γ and transverse, with each degenerate set given once. Stability away from Γ wasn't calculated.", "The remaining notes are on the crystal's structure and ground state.", "A real form can lie above another if it is made at high pressure or temperature. DFT can also misrank two forms, as r²SCAN puts rutile above anatase, and hcp Co above bcc."], "caution": "Some of these results are doubtful; see the notes after them.", "values": {"static_permittivity": 14.6, "electronic_permittivity": 6.79, "ionic_permittivity": 7.83, "refractive_index": 2.61, "principal_refractive_indices": [2.606, 2.606, 2.606], "birefringence": 0.0, "reflectance_below_the_gap": 0.198, "electronic_polarisability_Å3_per_formula_unit": 29.2, "static_permittivity_tensor": [[14.6, 0, 0], [0, 14.6, 0], [0, 0, 14.6]], "electronic_permittivity_tensor": [[6.79, 0, 0], [0, 6.79, 0], [0, 0, 6.79]], "born_charges_e": [{"site": "Y", "mean": 3.68, "tensor": [[3.68, 0.28, 0.28], [0.28, 3.68, 0.28], [0.28, 0.28, 3.68]]}, {"site": "Zn", "mean": 2.74}, {"site": "Se", "mean": -2.52, "tensor": [[-2.52, -0.36, -0.36], [-0.36, -2.52, -0.36], [-0.36, -0.36, -2.52]]}], "infrared_active_frequencies_cm-1": [79, 155, 169, 220], "permittivity_that_each_adds": [0.97, 3.44, 2.69, 0.74], "other_optical_frequencies_cm-1": [51, 91, 109, 122, 122, 153, 159, 174, 175, 190, 210, 244], "highest_polar_longitudinal_frequency_cm-1": 252}, "structure": {"origin_choice": 2, "cell": {"a": 11.412}, "sites": [["Y", "16c", 0, 0, 0], ["Zn", "8b", 0.375, 0.375, 0.375], ["Se", "32e", 0.2492, 0.2492, 0.2492]], "relaxed_in": "r²SCAN+rVV10", "starting_structure": "a calculated one from the Materials Project"}, "ground_state": {"method": "r²SCAN+rVV10", "program": "dft", "energy_above_hull_meV_per_atom": 47, "magnetic_order": "none"}, "notes_on_the_results": {"notes": ["The least direct gap is only 0.62 eV in r²SCAN+rVV10, whose gaps are usually too narrow, so the electronic permittivity and the figures that grow with it may be too large. In our tests r²SCAN's ε∞ was 7% above measurement in GaAs, but 29% in Cu₂O, whose band edge has d states.", "Of the 7.83 that the ions add to the mean permittivity, 3.44 comes from the vibration at 155 cm⁻¹ (kinetic energy 63% Y and 34% Se), 2.69 from that at 169 cm⁻¹ (52% Zn, 37% Se and 11% Y) and 0.97 from that at 79 cm⁻¹ (47% Se, 33% Zn and 21% Y). The polar vibrations' mean frequency, weighted by what each adds and taken over inverse squares, is 139 cm⁻¹.", "The lowest optical vibration's kinetic energy is 51% Se and 49% Y, and the highest one's 72% Y and 28% Se.", "The structure's symmetry forbids piezoelectricity.", "The remaining notes are on the crystal's structure and ground state.", "Another structure of this formula, one built by analogy with a form of Y₂ZnS₄, in space group Pnma, lies 24 meV per atom below the crystal.", "At its size, the gap in r²SCAN+rVV10 is typically 20 to 40% too narrow, by our tests, and can be under half the real one."]}, "run_times": {"this_property": ["r²SCAN+rVV10 finite-difference Γ-point phonons with their ground state (14 atoms, 5×5×5 k-mesh): 59 s on 16 vCPUs (AMD EPYC).", "r²SCAN DFPT permittivity and Born charges with their ground state (14 atoms, 5×5×5 k-mesh, 7×7×7 k-mesh for the density and further k-points of its own for the field's response): 88 s on 16 vCPUs (AMD EPYC).", "Together these used 39 vCPU-minutes."]}}